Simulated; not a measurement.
{"formula": "NiIr2F8", "space_group": "C2/m", "property": "magnetic ground state among collinear orders", "method": {"name": "r²SCAN+U (U = 2.4 eV on Ni)", "program": "The DFT code, and the DFT code for spin–orbit coupling, in r²SCAN's locally collinear form", "known_error": "On oxides and halides with a U in our tests, it told rightly whether a magnet has a net moment or is an antiferromagnet in 158 of 184, missed measured ordered moments by 0.3 μB on average, and gave an order to 10 of 11 that really have none. Its competing phases and elements may have used one too. Put on one zero, their energies agreed within 0.13 meV per atom in nine of ten, but about one magnetic run in fifty ended in another state."}, "notes": ["The moments are spins alone, and a site's is that within a sphere whose radius is about 0.4 of its atom's shortest bond. That holds only a third to three quarters of a 4d or 5d ion's spin.", "A label such as F1 counts that element's sites, in the structure's order.", "The values with spin–orbit coupling rest on a further run, with no atom moved and the spins started along c. All the others leave it out.", "The magnetic orders were compared without spin–orbit coupling, which is strong on Ir, and can change which is lowest."], "caution": "Some of these results are doubtful; see the notes after them.", "structure": {"cell": {"a": 9.468, "b": 7.189, "c": 3.975, "beta": 107.47}, "sites": [["Ni", "2a", 0, 0, 0], ["Ir", "4i", 0.3698, 0, 0.868], ["F", "4i", 0.137, 0, 0.6948], ["F", "4i", 0.3573, 0, 0.3629], ["F", "8j", 0.1377, 0.2296, 0.1687]], "relaxed_in": "r²SCAN+U (U = 2.4 eV on Ni)", "starting_structure": "a calculated one from the Alexandria database"}, "values": {"magnetic_order": "antiferromagnetic", "kind_of_order_is_decided_in_this_method": true, "net_moment_μB_per_formula_unit": 0.0, "site_moments_μB": {"Ni": [1.76, -1.76], "Ir": [0.56, -0.56], "F1": [0.08, -0.08]}, "with_spin_orbit": {"sizes_of_spin_moments_μB": {"Ni": 1.76, "Ir": 0.47}}, "without_it_on_the_same_k_points": {"sizes_of_spin_moments_μB": {"Ni": 1.76, "Ir": 0.56}}, "list_of_orders": [{"order": "spins opposed in none of the Ir–Ni pairs at 3.66 Å, all at 3.82 Å, none of the Ni–Ni pairs at 3.95 Å and none of the Ir–Ir pairs at 3.95 Å", "energy_meV_per_magnetic_atom": -13.7}, {"order": "Ir opposed to Ni (spins opposed in all of the Ir–Ni pairs at 3.66 Å, all at 3.82 Å, none of the Ni–Ni pairs at 3.95 Å and none of the Ir–Ir pairs at 3.95 Å)", "energy_meV_per_magnetic_atom": -12.8}, {"order": "spins opposed in all of the Ir–Ni pairs at 3.66 Å, all at 3.82 Å, all of the Ni–Ni pairs at 3.95 Å and all of the Ir–Ir pairs at 3.95 Å", "energy_meV_per_magnetic_atom": -7.0}, {"order": "the ground state's order (spins opposed in none of the Ir–Ni pairs at 3.66 Å, all at 3.82 Å, all of the Ni–Ni pairs at 3.95 Å and all of the Ir–Ir pairs at 3.95 Å)", "energy_meV_per_magnetic_atom": -6.4}, {"order": "parallel spins", "energy_meV_per_magnetic_atom": 0}]}, "ground_state": {"method": "r²SCAN+U", "program": "The DFT code, and the DFT code for spin–orbit coupling, in r²SCAN's locally collinear form", "energy_above_hull_meV_per_atom": 181}, "notes_on_the_results": {"notes": ["By their coarse meshes of k-points, the list's energies can be several meV off.", "Spins are parallel out to 3.69 Å, and opposed in all of the Ir–Ni pairs at 3.78 Å and in all of the Ir–Ir pairs at 3.97 Å. The pairs that F bridges at over 140° are Ir–F–Ir at 3.97 Å (173°), all opposed.", "This is the lowest state found from 15 collinear starts. The list's distances and energies, per Ni or Ir atom, are from rougher runs with fewer k-points, on the structure relaxed from parallel spins. With the two compared states relaxed and with the full k-points, this state lies 23 meV per Ni or Ir atom below parallel spins. The order that is lowest in the list ends 7.9 meV per Ni or Ir atom above this one. The list leaves out further states, from +0.7 up.", "This order ends lower than in the list, after a relaxation that shifts atoms by up to 0.04 Å.", "The electrons with a U may settle in several states, and this is the lowest that a search found in this cell.", "The crystal has moments on Ir, which has no U, and in our tests on such compounds the gap in r²SCAN+U was typically a third of HSE06's.", "That build's U acts on slightly different orbitals, and its runs started from the ground state's moments, but not from its filling of the orbitals. The two runs' gaps are 0.40 eV with the coupling and 0.32 eV without it, and the gap that is given adds that change to the ground state's own.", "With spin–orbit coupling, Ir's spin density can point many ways within each atom, and r²SCAN has no unique form for that. The run with it takes the locally collinear form, which follows the spin's direction at each point. The gap and Ir's spin can depend strongly on that choice, and on the code. The projected form, which is the DFT code's default and takes only the spin along one axis, tends to give narrower gaps, and the multicollinear form wider ones. None is known to be the most accurate.", "The integral of the spin density's size, whatever its direction, is 3.58 μB per formula unit with the coupling and 3.87 without it."]}}